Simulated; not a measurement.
{"formula": "Nb3Sb3O13", "space_group": "Cm", "property": "dielectric response", "method": {"name": "r²SCAN perturbation theory, at 0 K", "program": "dft"}, "notes": ["The indices and the reflectance, at normal incidence, hold well below the gap and above the vibrations, and the polarisability is by Clausius and Mossotti's relation. A single permittivity is a mean over directions, and the single index and the reflectance follow from the mean electronic permittivity. The principal indices are listed lowest first, and the birefringence is their spread.", "Tensors have x along a and y in the plane of a and b, and a Born tensor is that of the atom at its site's listed position, with a row for each direction of the field. An element's sites are numbered in the structure's order.", "The listed frequencies are harmonic, at Γ and transverse, with each degenerate set given once, and a negative one is imaginary. Stability away from Γ wasn't calculated.", "The values leave out spin–orbit coupling.", "The remaining notes are on the crystal's structure and ground state.", "In a wide-gap oxide of Ti, V, Nb, Ta, Mo or W, the gap in r²SCAN is typically 0 to 15% below the measured edge of absorption, by our tests."], "caution": "Some of these results are doubtful; see the notes after them.", "values": {"static_permittivity": null, "electronic_permittivity": 4.56, "ionic_permittivity": null, "refractive_index": 2.13, "principal_refractive_indices": [2.047, 2.094, 2.257], "birefringence": 0.211, "reflectance_below_the_gap": 0.131, "electronic_polarisability_Å3_per_formula_unit": 38.2, "static_permittivity_tensor": null, "electronic_permittivity_tensor": [[4.24, 0, 0.08], [0, 5.1, 0], [0.08, 0, 4.34]], "born_charges_e": [{"site": "Nb1", "mean": 7.86, "tensor": [[8.14, 0, 0.88], [0, 6.99, 0], [1.03, 0, 8.46]]}, {"site": "Nb2", "mean": 7.32, "tensor": [[5.24, 0.91, 0.2], [0.36, 10.32, 0.63], [-0.08, 0.96, 6.38]]}, {"site": "Sb1", "mean": 5.97, "tensor": [[7.02, 0, -0.3], [0, 4.81, 0], [0.26, 0, 6.1]]}, {"site": "Sb2", "mean": 3.32, "tensor": [[3.19, 1.07, -0.12], [0.77, 3.66, 0.07], [-0.26, 0.37, 3.1]]}, {"site": "O1", "mean": -2.8, "tensor": [[-3.38, 0, 1.43], [0, -1.63, 0], [0.68, 0, -3.4]]}, {"site": "O2", "mean": -3.25, "tensor": [[-0.93, 0, -0.03], [0, -7.63, 0], [0.12, 0, -1.2]]}, {"site": "O3", "mean": -1.85, "tensor": [[-0.73, 0, 0.03], [0, -4.0, 0], [-0.05, 0, -0.81]]}, {"site": "O4", "mean": -3.13, "tensor": [[-0.9, 0, -0.07], [0, -7.24, 0], [0.07, 0, -1.24]]}, {"site": "O5", "mean": -2.98, "tensor": [[-3.94, 0, 1.07], [0, -1.57, 0], [1.86, 0, -3.42]]}, {"site": "O6", "mean": -2.48, "tensor": [[-3.99, -1.17, 0.24], [-1.68, -2.04, -0.04], [-0.07, -0.26, -1.4]]}, {"site": "O7", "mean": -2.82, "tensor": [[-2.74, -1.15, -0.22], [-1.58, -2.38, -0.83], [-0.52, -1.31, -3.33]]}, {"site": "O8", "mean": -2.29, "tensor": [[-2.6, -0.82, -0.1], [-0.66, -1.62, -0.4], [0.28, -0.5, -2.65]]}, {"site": "O9", "mean": -2.96, "tensor": [[-1.74, -1.25, -1.5], [-1.07, -2.8, -2.28], [-1.35, -2.02, -4.35]]}], "infrared_active_frequencies_cm-1": [-85, 49, 82, 97, 102, 118, 119, 132, 148, 148, 157, 170, 183, 204, 205, 216, 224, 231, 245, 254, 282, 290, 295, 299, 319, 321, 340, 358, 367, 370, 388, 401, 431, 432, 436, 441, 451, 460, 462, 488, 498, 506, 511, 553, 573, 593, 613, 661, 667, 697, 748, 862, 870, 907], "permittivity_that_each_adds": null, "other_optical_frequencies_cm-1": [], "highest_polar_longitudinal_frequency_cm-1": 907}, "structure": {"cell": {"a": 13.012, "b": 7.399, "c": 7.472, "beta": 124.83}, "sites": [["Nb", "2a", 0, 0, 0], ["Nb", "4b", 0.2497, 0.2487, 0.5287], ["Sb", "2a", 1.0031, 0, 0.5086], ["Sb", "4b", 0.2533, 0.2625, 0.0884], ["O", "2a", 0.0632, 0, 0.8129], ["O", "2a", 0.3035, 0, 0.5558], ["O", "2a", 0.6778, 0, 0.9969], ["O", "2a", 0.7027, 0, 0.4576], ["O", "2a", 0.9487, 0, 0.1988], ["O", "4b", 0.1228, 0.1908, 0.565], ["O", "4b", 0.1414, 0.1891, 0.1838], ["O", "4b", 0.3707, 0.3137, 0.416], ["O", "4b", 0.3815, 0.3154, 0.8192]], "relaxed_in": "r²SCAN", "starting_structure": "a calculated one from the Materials Project"}, "ground_state": {"method": "r²SCAN", "program": "dft", "energy_above_hull_meV_per_atom": 30, "magnetic_order": "none"}, "notes_on_the_results": {"notes": ["The static permittivity is too unsure to count as a result. A vibration at Γ is imaginary, at 85i cm⁻¹, so in r²SCAN the crystal would distort, unless zero-point motion or heat holds it. The ions' response holds only at a minimum. Moving the atoms along the vibration at 85i cm⁻¹ would lower the space group to P1. From the electrons and the real vibrations alone, the static permittivity would be 84.8 along b, and from 16.6 to 40.8 in the plane of a and c, with a mean of 47.4. That leaves out a polar vibration that came out imaginary or at zero, so a real crystal's value may be far higher for a field along that vibration's dipole.", "The lowest optical vibration's kinetic energy is 85% Nb, and the highest one's 100% O.", "By site, the lowest vibration's kinetic energy is 81% Nb2."], "on_the_method": {"known_error": "In our tests against measurements, in r²SCAN, electronic permittivities under 5, in transition metals' compounds, were typically 10% off (4 crystals)."}}, "run_times": {"this_property": ["r²SCAN DFPT Γ-point phonons, permittivity and Born charges with their ground state (19 atoms, 3×3×3 k-mesh, further k-points of its own for the field's response): 34 s on 16 vCPUs (AMD EPYC)."]}}